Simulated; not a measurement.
{"formula": "BiNiO3", "space_group": "P-1", "property": "orbital make-up of the electronic states", "method": {"name": "r²SCAN+U (U = 2.4 eV on Ni), with Löwdin's projections of the states", "program": "our DFT code", "known_error": "In our tests on eleven compounds of Cr to Ni, VASP's U, which acts on other orbitals than our DFT code's, gave the d states 1 to 9 points more of the valence edge, in one made the lowest empty state another band's, and moved the d states' centre up by up to 0.4 eV and the anion's p down by up to 0.6 in the five where those were compared, while another choice of orbitals often changes a share by 10 to 60% of itself."}, "notes": ["Our DFT code projects the states on free atoms' orbitals, made orthogonal by Löwdin's method, and our own script averages over energy, so counts and shares are approximate.", "A shell's centre is the mean energy of the middle 80% of its filled states, over all its element's atoms, and its marks are the means around their 10% and 90% points. Its count includes its share of the bonds, so a formally empty shell has one too.", "What a shell has below the lowest energy that is counted, as in the 2s bands of N, O and F, is left out, so its count can be short.", "Energies are from the valence-band top, and states are counted down to −12 eV, or −17 for Bi 6s. A shell may have gaps between its marks, so its centre is a mean and needn't be a level. Weight in a distant band can pull a mark far out, and the centre too.", "The U lowers the filled states of the shell that it acts on and raises the empty ones, so these figures depend on its size.", "The shares of the highest filled and the lowest empty state are means over any states that are degenerate with them. Those within 0.3 eV can differ, since a flatter band nearby can outweigh that state.", "The rest of the states lies in shells that aren't named, such as most elements' outer s, or in no orbital, as between the atoms. Most metals' empty p shells aren't projected on, so their neighbours' counts and shares take in part of that weight.", "These states are calculated without spin–orbit coupling, which would split Bi 6p.", "The remaining notes are on the crystal's structure and ground state.", "The measured crystal that matches it was made under high pressure, and may be only metastable at normal pressure.", "In our tests on oxides of divalent Mn or Ni, the gap in r²SCAN with a U was mostly too narrow, by up to 1.8 eV.", "r²SCAN+U can choose the wrong magnetic order, or give one to a crystal that really has none."], "values": {"filled_shells": {"Bi 6s": {"electrons_per_atom": 1.5, "centre_eV": -8.92, "lower_mark_eV": -10.4, "upper_mark_eV": -1.8}, "Bi 6p": {"electrons_per_atom": 1.2, "centre_eV": -4.41, "lower_mark_eV": -6.0, "upper_mark_eV": -1.7}, "Ni 3d": {"electrons_per_atom": 8.2, "centre_eV": -2.97, "lower_mark_eV": -5.5, "upper_mark_eV": -1.2}, "O 2p": {"electrons_per_atom": 5.0, "centre_eV": -3.14, "lower_mark_eV": -6.0, "upper_mark_eV": -0.9}}, "shares_within_0.3_eV_of_the_valence_band_top_percent": {"O 2p": 68, "Ni 3d": 15, "Bi 6s": 11, "Bi 6p": 4, "the rest": 2}, "shares_within_0.3_eV_of_the_conduction_band_bottom_percent": {"O 2p": 61, "Bi 6s": 26, "Ni 3d": 5, "Bi 6p": 3, "the rest": 5}, "shares_of_the_highest_filled_state_percent": {"O 2p": 64, "Ni 3d": 15, "Bi 6s": 14, "Bi 6p": 5, "the rest": 2}, "shares_of_the_lowest_empty_state_percent": {"O 2p": 60, "Bi 6s": 23, "Bi 6p": 6, "Ni 3d": 4, "the rest": 7}}, "structure": {"cell": {"a": 5.403, "b": 5.666, "c": 7.735, "alpha": 87.88, "beta": 90.05, "gamma": 88.28}, "sites": [["Bi", "2i", 0.0087, 0.445, 0.2311], ["Bi", "2i", 0.4891, 0.9406, 0.2774], ["Ni", "1a", 0, 0, 0], ["Ni", "1b", 0, 0, 0.5], ["Ni", "1e", 0.5, 0.5, 0], ["Ni", "1h", 0.5, 0.5, 0.5], ["O", "2i", 0.1434, 0.965, 0.7494], ["O", "2i", 0.1658, 0.6719, 0.0306], ["O", "2i", 0.2152, 0.7302, 0.4128], ["O", "2i", 0.3169, 0.1658, 0.086], ["O", "2i", 0.3281, 0.1874, 0.4566], ["O", "2i", 0.3933, 0.422, 0.7589]], "relaxed_in": "r²SCAN+U (U = 2.4 eV on Ni)", "starting_structure": "a measured one from the Crystallography Open Database"}, "ground_state": {"method": "r²SCAN+U", "program": "our DFT code", "energy_above_hull_meV_per_atom": 25, "magnetic_order": "ferrimagnetic"}, "notes_on_the_results": {"notes": ["The remaining notes are on the crystal's structure and ground state.", "Its opposed Ni moments are equal, as in an antiferromagnet, and it counts as ferrimagnetic only because no symmetry relates their sites."]}, "run_times": {"this_property": ["Our DFT code, r²SCAN+U single point with density of states (20 atoms, 120 k-points, 700-point k-mesh for the density of states, spin-polarised): 2.9 min on 16 vCPUs (Intel Xeon)."]}}